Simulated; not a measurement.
{"conductor": "NiAl (CsCl type)", "grain_boundary": "asymmetric 48.6° boundary (2 -5 0)/(-14 -1 8) (Σ87)", "series": ["Asymmetric high-angle grain boundaries in NiAl (CsCl type)", "The asymmetric 48.6° boundary (2 -5 0)/(-14 -1 8) (Σ87) in cubic conductors"], "method_of_the_energies": "Plane-wave PAW DFT in our DFT code, at 0 K, without vibrations or spin–orbit coupling. The periodic cell has 358 atoms, and two boundaries about 16 Å apart, which an inversion makes alike. r²SCAN relaxed its atoms (to 0.015 eV/Å, on a coarser mesh, and without the program's test for saddles) and its third vector. The energies are single points on a mesh of 14 k-points in the whole zone, in a single layer along the normal, with a Gaussian smearing of 0.15 eV extrapolated to none, and with the search for lower electronic states on. Those in PBEsol and RPBE are on r²SCAN's structures, scaled evenly to each method's own bulk volume. The plane waves fade out smoothly around 480 eV in r²SCAN, 450 eV in PBEsol and 450 eV in RPBE. The boundary's energy is the excess over the perfect crystal, on the same k-points in the plane, so that much of their error cancels.", "method_of_the_resistance": "Landauer transmission at zero bias between two semi-infinite perfect crystals, from plane-wave PAW DFT in our DFT code, in r²SCAN, PBEsol and LAK (the meta-GGA of Lebeda, Aschebrock and Kümmel), all on one structure. The junction's potential comes from a slab of 518 atoms, with about 15 Å or more of each crystal, k-points that span 38 Å or more, a Gaussian smearing of 0.1 eV and no search for lower electronic states. Each crystal's potential comes from a bulk run of its own. The plane waves fade out smoothly around 480 eV in r²SCAN, 360 eV in PBEsol and 570 eV in LAK. The conductance per area, G, is averaged over the electrons' energies at 300 K, with the atoms at rest, and is summed over 38 inequivalent k-points in r²SCAN, on a fixed mesh of 12×6. With G₁ and G₂ the perfect crystals' ballistic conductances, the specific resistance is 1/G − (1/G₁ + 1/G₂)/2, a formula that takes the arriving electrons' directions to be randomised. 1 fΩ m² is 10⁻¹⁵ Ω m². The junction is one boundary of the periodic cell, cut midway to the next on each side, and not relaxed again. The program's second, refined self-consistent run was left out.", "structure_found_by": "Learned potentials only proposed the structures. 4 independent searches, and one more from their best, made 9,789 trials on the learned NEP89 and PET-MAD-XS, many with annealing, that varied the grains' slide and the boundary's number of atoms, and exchanged unlike atoms, at the crystal's own composition. The learned PET-MAD ranked the best, and another learned potential annealed the lowest again. r²SCAN relaxed 20 candidates, and this is the lowest that ended soundly, as the relaxation's mesh ranked them. No larger repeat was tried, and the search kept the boundary to a layer about 10 Å thick.", "tests": "These tests began from our usual meshes, which have a single layer of k-points along the normal. We tested one randomly drawn high-angle boundary in each of nine conductors, in r²SCAN. Grains about 1.7 times as thick changed the energy by at most 3%. Outside MoSi2, they changed the resistance by 4% in Cu and by under 2% in the rest. In six, 18 Å of each crystal in place of 11, and a finer sum over k-points, each changed the resistance by under 1%. MoSi2's changed by 7% with a longer slab and by 2% with a finer sum. Searches twice as long, from other seeds, changed the energy by at most 1.9% for eight boundaries in elemental metals and eight in compounds, but two of their resistances by 5 and 9%. For one boundary each in CoAl, RhAl, IrAl, NiSi and NiSi2, 22 Å of each crystal in place of 15 changed the resistance by at most 0.4%, though a crystal's potential had strayed by up to 0.5 eV. On 15 ordered grain boundaries in 11 conductors, 25 Å of each crystal in the slab changed the resistance by at most 0.5%. As a second code, SIESTA with TBtrans repeated 21 of our smaller general boundaries and faults in PBEsol, on the same structures and by the same formula. Of those, 9 had guests, and all were drawn at random. Our DFT code's whole resistance differed from SIESTA's by a median 0.9%, and by at most 19%.", "lab_check": "We found no usable measurement of the resistance of a boundary or fault in such a compound. On elemental metals' clean boundaries this method missed its lab check, as in earlier studies, since real polycrystals resisted up to several times as much. These energies haven't been compared with measurements.", "geometry": {"chosen": "At random, from the boundaries with unlike planes on the two sides that fit a small periodic cell, are turned by over 15° and lie over 10° from a symmetric one, leaving out those near Σ3 to Σ11. It stands for a general boundary, but isn't a draw from a real film's.", "lower grain": {"plane": "(2 -5 0)", "along_x": "[0 0 -1]"}, "upper grain": {"plane": "(-14 -1 8)", "along_x": "[-1 -2 -2]"}, "disorientation_deg": 48.6, "that_smallest_equivalent_rotation's_axis_from_the_boundary's_normal_deg": 45, "sigma": 87, "largest_strain_of_either_grain_in_the_plane_percent": 0.0, "r²SCAN_lattice_constants_A": [2.864, 2.864, 2.864]}, "energy_J_m2": {"r²SCAN": 1.44, "PBEsol": 1.33, "RPBE": 1.18}, "resistance": {"r²SCAN": {"specific_resistance_fOhm_m2": 0.714, "conductance_per_fOhm_m2": 0.588, "perfect_crystal's_ballistic_conductance_per_fOhm_m2": {"lower grain": 1.01, "upper grain": 1.02}, "percent_of_channels_reflected": {"lower grain": 41.6, "upper grain": 42.4}, "percent_that_must_reflect_for_want_of_a_channel_at_the_same_wavevector_of_this_cell": {"lower grain": 6.0, "upper grain": 8.0}, "change_in_the_resistance_on_every_other_k_point_percent": 2.1}, "PBEsol": {"specific_resistance_fOhm_m2": 0.684, "conductance_per_fOhm_m2": 0.5998, "perfect_crystal's_ballistic_conductance_per_fOhm_m2": {"lower grain": 1.01, "upper grain": 1.02}, "percent_of_channels_reflected": {"lower grain": 40.6, "upper grain": 41.5}, "percent_that_must_reflect_for_want_of_a_channel_at_the_same_wavevector_of_this_cell": {"lower grain": 6.0, "upper grain": 8.0}, "change_in_the_resistance_on_every_other_k_point_percent": 1.8}, "LAK": {"specific_resistance_fOhm_m2": 0.759, "conductance_per_fOhm_m2": 0.5724, "perfect_crystal's_ballistic_conductance_per_fOhm_m2": {"lower grain": 1.01, "upper grain": 1.02}, "percent_of_channels_reflected": {"lower grain": 43.1, "upper grain": 43.9}, "percent_that_must_reflect_for_want_of_a_channel_at_the_same_wavevector_of_this_cell": {"lower grain": 7.0, "upper grain": 8.0}, "change_in_the_resistance_on_every_other_k_point_percent": 1.4}}, "its_range_across_methods_as_percent_of_their_mean": 10.4, "resistivity_that_one_such_boundary_across_a_line_every_10_nm_would_add_uOhm_cm": {"r²SCAN": 7.14, "PBEsol": 6.84, "LAK": 7.59}, "resistance_over_that_of_a_wall_that_scatters_every_electron_at_random": {"r²SCAN": 0.72, "PBEsol": 0.7, "LAK": 0.77}, "copper_by_the_same_methods": {"of": "the same boundary", "specific_resistance_fOhm_m2": {"r²SCAN": 0.212, "PBEsol": 0.211, "LAK": 0.219}, "this_one's_over_that": {"r²SCAN": 3.4, "PBEsol": 3.2, "LAK": 3.5}}, "another_form_of_this_boundary": {"about": "In r²SCAN, the highest form on which one of the searches ended, as the relaxation's mesh ranked them.", "energy_J_m2": 1.45, "specific_resistance_fOhm_m2": 0.742}, "the_boundary": {"about": "In r²SCAN, against the perfect crystal with as many atoms. An atom is disturbed if its dozen or so nearest neighbours lie, as a root mean square, over 0.25 Å from their places on either side, where one of the wrong element counts as missing.", "repeat's_area_A2": 132.5, "excess_volume_A3_per_A2": 0.38, "disturbed_atoms_per_nm2": 49.1, "thickness_of_their_layer_A": 7.9, "change_in_pairs_within_2.67_A_per_nm2": {"Al–Al": 4.5, "Al–Ni": -40.0, "Ni–Ni": 17.4}, "shortest_distances_A": {"Al–Al": {"here": 2.49, "in_the_bulk": 2.86}, "Al–Ni": {"here": 2.24, "in_the_bulk": 2.48}, "Ni–Ni": {"here": 2.34, "in_the_bulk": 2.86}}, "roomiest_hole's_distance_to_its_atoms_A": {"here": 2.1, "in_the_bulk": 1.6}}, "structure": {"repeat_in_the_plane_A": [[8.5913, 0.0, 0.0], [0.0, 15.4218, 0.0]], "lower_crystal": {"fills_the_heights_below_A": -0.133, "vectors_A": [[-2.8638, 0.0, 0.0], [0.0, -15.4218, 0.0], [0.0, -6.3814, 0.5318]], "atoms_A": [["Ni", 1.432, 7.711, 0.0], ["Al", 0.0, 9.572, -0.798]]}, "atoms_between_A": [["Ni", 1.415, 7.705, -0.006], ["Ni", 4.296, 7.711, 0.0], ["Ni", 7.177, 7.717, 0.006], ["Al", 5.731, 12.224, 0.241], ["Al", 0.0, 12.224, 0.246], ["Al", 2.862, 12.222, 0.251], ["Ni", 7.154, 1.332, 0.522], ["Ni", 4.298, 1.331, 0.54], ["Ni", 1.428, 1.322, 0.544], ["Al", 2.858, 5.853, 0.801], ["Al", 5.74, 5.858, 0.808], ["Al", -0.007, 5.852, 0.818], ["Ni", 1.426, 10.359, 1.04], ["Ni", 7.167, 10.356, 1.047], ["Ni", 4.293, 10.366, 1.064], ["Al", 5.737, 14.884, 1.318], ["Al", -0.01, 14.89, 1.328], ["Al", 2.863, 14.888, 1.334], ["Ni", 7.156, 3.98, 1.618], ["Ni", 4.291, 3.995, 1.621], ["Ni", 1.434, 3.992, 1.632], ["Al", 2.855, 8.509, 1.845], ["Al", 5.741, 8.512, 1.872], ["Al", -0.007, 8.514, 1.883], ["Ni", 4.289, 13.009, 2.093], ["Ni", 7.175, 13.006, 2.101], ["Ni", 1.421, 13.015, 2.124], ["Al", 0.002, 2.128, 2.386], ["Al", 5.706, 2.129, 2.395], ["Al", 2.871, 2.126, 2.403], ["Ni", 4.309, 6.647, 2.633], ["Ni", 1.401, 6.652, 2.671], ["Ni", 7.186, 6.662, 2.723], ["Al", 5.735, 11.154, 2.892], ["Al", 0.022, 11.144, 2.908], ["Al", 2.833, 11.158, 2.914], ["Ni", 1.392, 0.277, 3.187], ["Ni", 4.335, 0.238, 3.189], ["Ni", 7.151, 0.29, 3.222], ["Al", 5.728, 4.813, 3.459], ["Al", 2.837, 4.79, 3.471], ["Al", 0.018, 4.794, 3.479], ["Ni", 4.279, 9.328, 3.724], ["Ni", 1.43, 9.278, 3.747], ["Ni", 7.167, 9.344, 3.79], ["Al", 5.768, 13.801, 3.932], ["Al", 2.843, 13.832, 3.963], ["Al", 8.576, 13.823, 3.972], ["Ni", 7.154, 2.948, 4.173], ["Ni", 1.429, 2.929, 4.273], ["Ni", 4.276, 2.98, 4.314], ["Al", 2.9, 7.416, 4.423], ["Al", 5.748, 7.469, 4.518], ["Al", 8.551, 7.47, 4.632], ["Ni", 4.286, 11.963, 4.684], ["Ni", 7.205, 11.927, 4.715], ["Ni", 1.396, 11.973, 4.821], ["Al", 2.906, 1.05, 4.965], ["Al", 5.733, 1.12, 5.081], ["Al", 8.48, 1.074, 5.113], ["Ni", 4.244, 5.608, 5.262], ["Ni", 7.226, 5.545, 5.324], ["Ni", 1.421, 5.578, 5.413], ["Al", 5.646, 10.124, 5.624], ["Al", 2.88, 10.131, 5.626], ["Al", 0.023, 10.082, 5.678], ["Ni", 4.399, 14.593, 5.736], ["Ni", 1.346, 14.682, 5.776], ["Ni", 7.166, 14.568, 5.888], ["Al", 5.728, 3.771, 6.077], ["Al", 8.541, 3.619, 6.136], ["Ni", 1.659, 8.057, 6.231], ["Al", 2.845, 3.778, 6.269], ["Ni", 4.253, 8.193, 6.305], ["Al", 5.753, 12.627, 6.493], ["Ni", 6.941, 8.415, 6.55], ["Al", 2.84, 12.797, 6.577], ["Ni", 1.481, 1.798, 6.679], ["Al", 8.579, 12.766, 6.732], ["Ni", 4.217, 1.963, 6.892], ["Al", 5.76, 6.435, 7.001], ["Al", 0.105, 6.517, 7.387], ["Al", 2.968, 6.217, 7.429], ["Ni", 1.542, 11.056, 7.43], ["Al", 2.983, 0.001, 7.462], ["Al", 5.859, 0.171, 7.668], ["Ni", 4.356, 10.891, 7.741], ["Ni", 0.246, 9.018, 7.836], ["Ni", 7.232, 4.621, 7.855], ["Ni", 1.214, 4.35, 8.076], ["Ni", 4.391, 13.557, 8.096], ["Al", 2.776, 8.953, 8.122], ["Ni", 8.087, 2.081, 8.176], ["Al", 6.882, 10.658, 8.21], ["Al", 0.195, 15.145, 8.228], ["Ni", 6.86, 13.385, 8.403], ["Al", 5.778, 2.92, 8.508], ["Ni", 5.178, 8.41, 8.612], ["Ni", 3.651, 4.062, 8.842], ["Al", 2.042, 2.059, 8.89], ["Ni", 0.51, 12.758, 9.176], ["Al", 7.44, 8.034, 9.316], ["Al", 5.616, 5.667, 9.369], ["Ni", 4.316, 1.295, 9.416], ["Al", 2.881, 12.281, 9.445], ["Ni", 2.439, 14.728, 9.541], ["Al", 0.918, 10.331, 9.615], ["Ni", 8.183, 5.802, 9.818], ["Ni", 1.346, 7.881, 9.9], ["Ni", 5.326, 12.034, 9.998], ["Al", 4.907, 14.483, 10.064], ["Al", 8.48, 3.43, 10.079], ["Al", 6.811, 1.137, 10.085], ["Ni", 3.404, 9.979, 10.155], ["Al", 1.984, 5.451, 10.166], ["Al", 3.773, 7.572, 10.457], ["Ni", 0.562, 0.99, 10.591], ["Ni", 7.291, 14.241, 10.61], ["Al", 5.736, 9.711, 10.677], ["Al", 7.621, 11.858, 10.86], ["Ni", 2.391, 3.144, 10.952], ["Ni", 6.116, 7.286, 11.144], ["Ni", 4.226, 5.209, 11.176], ["Al", 0.983, 14.0, 11.194], ["Al", 4.815, 2.863, 11.284], ["Al", 2.913, 0.747, 11.348], ["Ni", 8.107, 9.434, 11.4], ["Ni", 1.493, 11.629, 11.515], ["Al", 6.699, 4.931, 11.676], ["Ni", 3.361, 13.715, 11.794], ["Al", 8.567, 7.061, 11.798], ["Ni", 5.322, 0.485, 11.925], ["Al", 1.931, 9.189, 11.942], ["Al", 3.885, 11.348, 12.081], ["Ni", 7.206, 2.558, 12.094], ["Ni", 0.481, 4.666, 12.186], ["Ni", 2.356, 6.778, 12.327], ["Al", 5.774, 13.424, 12.344], ["Al", 7.701, 0.174, 12.557], ["Ni", 4.31, 8.929, 12.57], ["Al", 0.98, 2.293, 12.701], ["Ni", 6.251, 11.032, 12.727], ["Al", 2.838, 4.423, 12.942], ["Ni", 8.132, 13.168, 12.988], ["Al", 4.756, 6.547, 13.071], ["Ni", 1.482, 15.343, 13.191], ["Al", 6.678, 8.64, 13.202], ["Ni", 3.401, 2.052, 13.331], ["Al", 0.029, 10.788, 13.377], ["Ni", 5.243, 4.133, 13.476], ["Al", 1.928, 12.918, 13.604], ["Ni", 7.164, 6.266, 13.686], ["Al", 3.868, 15.066, 13.778], ["Ni", 0.506, 8.385, 13.799], ["Ni", 2.41, 10.533, 13.954], ["Al", 5.771, 1.768, 13.957], ["Al", 7.659, 3.891, 14.126], ["Ni", 4.308, 12.653, 14.164], ["Al", 0.963, 5.999, 14.274], ["Ni", 6.233, 14.793, 14.392], ["Al", 2.875, 8.129, 14.428], ["Ni", 8.162, 1.507, 14.576], ["Al", 4.785, 10.258, 14.605], ["Ni", 1.435, 3.62, 14.766], ["Al", 6.689, 12.376, 14.808], ["Ni", 3.351, 5.742, 14.95], ["Al", 0.024, 14.519, 15.017], ["Ni", 5.256, 7.875, 15.069], ["Al", 1.959, 1.242, 15.206], ["Ni", 7.173, 9.982, 15.231], ["Al", 3.842, 3.35, 15.381], ["Ni", 0.475, 12.116, 15.428], ["Al", 5.747, 5.465, 15.528], ["Ni", 2.419, 14.262, 15.622], ["Al", 7.667, 7.597, 15.689], ["Ni", 4.347, 0.96, 15.827], ["Al", 0.987, 9.723, 15.843], ["Ni", 6.224, 3.09, 15.978], ["Al", 2.876, 11.842, 16.037], ["Ni", 8.137, 5.199, 16.186], ["Al", 4.799, 13.979, 16.241]], "upper_crystal": {"fills_the_heights_above_A": 16.285, "vectors_A": [[-8.5913, 0.0, 0.0], [0.0, -15.4218, 0.0], [1.9092, 2.1271, 0.1773]], "atoms_A": [["Ni", 7.186, -1.709, 16.862], ["Al", 4.799, -1.443, 16.241]]}}, "run_times": ["r²SCAN relaxation of the bulk, in our DFT code (2 atoms): 6 s on 16 vCPUs (AMD EPYC).", "search for the boundary's low forms, on the learned potentials NEP89, PET-MAD-XS and PET-MAD, 5 runs: 8,321 to 8,385 s each on 32 vCPUs (AMD EPYC).", "anneals by molecular dynamics, and relaxations with a learned potential, and not DFT, 3 runs (356 to 366 atoms): 530 to 1,177 s each on one shared H100.", "r²SCAN relaxation of a form of the boundary, in our DFT code, 20 runs (348 to 366 atoms): 194 to 1,163 s each on 16 vCPUs (AMD EPYC, AMD EPYC 9R45, Intel Xeon, Intel Xeon 6975P-C, Intel Xeon Platinum 8259CL, Intel Xeon Platinum 8488C).", "r²SCAN single points of the grains' perfect crystals, in our DFT code, 2 runs (2 atoms): 20 to 24 s each on 16 vCPUs (AMD EPYC 9R45, Intel Xeon 6975P-C).", "r²SCAN single point of the bicrystal, in our DFT code, 2 runs (356 to 358 atoms): 1,537 to 2,207 s each on 32 vCPUs (AMD EPYC, Intel Xeon).", "PBEsol relaxation of the bulk, in our DFT code (2 atoms): 6 s on 16 vCPUs (AMD EPYC).", "PBEsol single point of the bicrystal, in our DFT code (358 atoms): 946 s on 32 vCPUs (Intel Xeon).", "PBEsol single points of the grains' perfect crystals, in our DFT code (2 atoms): 27 s on 16 vCPUs (AMD EPYC).", "RPBE relaxation of the bulk, in our DFT code (2 atoms): 6 s on 16 vCPUs (AMD EPYC).", "RPBE single point of the bicrystal, in our DFT code (358 atoms): 641 s on 32 vCPUs (AMD EPYC).", "RPBE single points of the grains' perfect crystals, in our DFT code (2 atoms): 35 s on 16 vCPUs (Intel Xeon 6975P-C).", "r²SCAN transmission in our DFT code, 2 runs (517 to 518 atoms): 354 to 429 s each on one H100.", "PBEsol transmission in our DFT code (518 atoms): 247 s on one H100.", "LAK transmission in our DFT code (518 atoms): 815 s on one H100."]}